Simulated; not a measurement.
{"formula": "MgP4", "space_group": "P2_1/c", "property": "point defect", "of": {"defect": "C on P's site", "site": ["P", "4e", 0.2536, 0.206, 0.7536]}, "method": {"name": "r²SCAN supercell at one k-point, searched from several starting structures in PBEsol, corrected for its size, and set against HSE06's band edges", "program": "VASP 6.6.1, with our DFT code for the band edges and the permittivity, and pydefect 0.10.1 for the correction", "known_error": "Twenty-four acceptors' levels were 0.26 eV from measured ones on average, and mostly too deep; formation energies were 0.5 eV off for Schottky and Frenkel pairs, nearly all in halides, and a like calculation of neutral oxygen vacancies was 0.8 eV off."}, "notes": ["Charges from +1 to −1 were calculated, in a supercell of 50 atoms whose images lie 9.8 Å apart. There, at one mean-value k-point, away from Γ, VASP relaxed nine defect structures with PBEsol, and then, with r²SCAN, the best at each charge that the defect held. A relaxation stops, often at its first step in the second functional, once it is predicted to gain under 4 meV more in the first or 8 meV in the second, and that gain is counted. One that runs out of steps may have up to 50 meV left. The size correction (after Kumagai and Oba) uses a static permittivity of 10.6 to 13.1 by axis. Of two sites it is on the one that is lowest at a charge of −1, by 0.08 eV in PBEsol. Its other charges were started only there, and on another site its levels may differ.", "Only the nearest neighbours are listed, so longer bonds may be left out."], "structure": {"cell": {"a": 5.176, "b": 5.104, "c": 7.56, "beta": 98.76}, "sites": [["Mg", "2a", 0, 0, 0], ["P", "4e", 0.2536, 0.206, 0.7536], ["P", "4e", 0.3975, 0.6086, 0.0994]], "relaxed_in": "r²SCAN", "starting_structure": "a measured one from the Crystallography Open Database"}, "values": {"host_band_gap_eV": 1.2, "stable_charges": [0, -1], "transition_levels": [{"charges": "0/-1", "above_valence_band_eV": 0.04, "below_conduction_band_eV": 1.16, "kind": "shallow acceptor"}], "formation_energy_with_fermi_level_at_valence_band_top_eV": {"0": 2.66, "-1": 2.7}, "formation_energy_with_fermi_level_in_mid_gap_eV": 2.1, "growth_for_these_energies": {"favours_the_defect": "most", "chemical_potentials_from_elements_at_0_K_eV": {"C": 0.0, "P": -0.19}, "in_equilibrium_with": ["elemental C", "solid Mg₃P₂ from the Materials Project"]}}, "ground_state": {"method": "r²SCAN", "program": "our DFT code", "energy_above_hull_meV_per_atom": 0, "magnetic_order": "none"}, "notes_on_the_results": {"notes": ["Aligned by the mean electrostatic potential, HSE06's valence-band top lies 0.30 eV below r²SCAN's, and its conduction-band bottom 0.13 eV above r²SCAN's, whose gap is 0.78 eV with the supercell's settings. Unless it is said below, a deep level stays put while those edges move, so its depth changes by that edge's shift.", "The level (0/−1) is shallow: no deeper state of its hole was found by a search that began in PBEsol, and a hydrogen-like model with a calculated band mass of 0.43 free-electron masses binds it by roughly 0.04 eV.", "At a charge of −1, it has 2 P at 1.78 Å and 2 Mg at 2.33 Å, where P had 2 P at 2.18 Å and 2 Mg at 2.62 to 2.65 Å.", "The remaining notes are on the crystal's structure and ground state.", "At its size, the gap in r²SCAN is typically 20 to 40% too narrow, by our tests, and can be under half the real one."]}, "run_times": {"this_property": ["Our DFT code, r²SCAN single point (10 atoms, 48 k-points): 5 s on 4 vCPUs (Intel Xeon 6975P-C).", "Our DFT code, HSE06 single point with band energies (10 atoms, 90 k-points, bands at 1 k-point): 37 s on 16 vCPUs (Intel Xeon).", "Our DFT code, r²SCAN single point with band energies (10 atoms, 96 k-points, bands at 4 k-points): 9 s on 4 vCPUs (Intel Xeon).", "Our DFT code, r²SCAN DFPT Γ-point phonons, permittivity and Born charges with their ground state (10 atoms, 120 k-points, further k-points of its own for the field's response): 48 s on 16 vCPUs (AMD EPYC).", "pydefect, finite-size charge corrections, 8 runs: 2 to 3 s each on 4 vCPUs (AMD EPYC), summing to 20 s.", "Its runs, timed or not, include those on the perfect crystal, and any on an element, but not those behind its hull of competing phases."]}}